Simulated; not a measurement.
{"formula": "Ni", "space_group": "Fm-3m", "property": "relaxed structure and ground state", "method": {"name": "LDA", "program": "dft", "in_general": "The crystal is relaxed with density functional theory in a plane-wave PAW code, using LDA, the local density approximation, with spin. DFT starts from a learned potential's guess (PET-MAD or PET-OMat) where that lies near the starting structure, and from the starting structure too where the guess goes far. A few collinear magnetic orders are tried wherever a moment survives, and the relaxation keeps the starting symmetry unless such an order lowers it. All this is at 0 K, for perfectly ordered crystals, without zero-point energy, spin–orbit coupling, a Hubbard U or long-range dispersion forces."}, "structure": {"cell": {"a": 3.424}, "sites": [["Ni", "4a", 0, 0, 0]], "relaxed_in": "LDA", "starting_structure": "a measured one from the Crystallography Open Database", "before_relaxation": {"space_group": "Fm-3m", "cell": {"a": 3.524}, "sites": [["Ni", "4a", 0, 0, 0]]}}, "values": {"volume_Å3_per_atom": 10.03, "density_g_per_cm3": 9.71, "formation_energy_eV_per_atom": 0.0, "band_gap_eV": 0.0, "magnetic_order": "ferromagnetic", "net_spin_moment_μB_per_formula_unit": 0.61, "largest_atomic_spin_moment_μB": 0.63}, "measured": ["Measured at 293 K: a = 3.524 Å (Suh et al., Journal of Materials Science, 1988; COD 9013024). The relaxed volume is 8.3% smaller."], "notes_on_the_results": {"notes": ["Relaxed Ni: space group Fm-3m, 1 atom in the primitive cell, 10.03 Å³ per atom, 9.71 g/cm³", "Neighbours: Ni has 12 Ni at 2.42 Å [cuboctahedron].", "Formation energy: 0.000 eV per atom, from ferromagnetic fcc Ni (space group Fm-3m).", "Magnetism: ferromagnetic, with a net moment of 0.61 μB per formula unit (μ₀M = 0.706 T). The moments within atomic spheres, whose radii are about 0.4 of each atom's shortest bond and so grow with it, are Ni 0.63 μB.", "This is the lowest state found from eight collinear starts. On the structure relaxed from parallel spins, rougher runs with fewer k-points give the states these energies in meV per Ni, by the share of Ni–Ni pairs that are opposed: parallel, 0; 1/4 at 2.42 Å (0.3 μB on Ni), +37; no moments, +39. With each relaxed and with the full k-points, the best other state lies 43 meV per Ni higher. An order that turns over less often, as with two layers up and two down, or unevenly, as with one spin in four, lies closer to parallel spins, at +37 meV per Ni in the rougher runs, but isn't counted as the best other state.", "Band gap (LDA): none, so it is a metal. The density of states at the Fermi level, averaged over about 0.1 eV, is 1.68 per eV per atom. Its spin polarisation is 80%, in favour of the minority spin."]}, "run_times": {"this_calculation": ["LDA single point, 13 runs: from 1 s (1 atom, 10×10×10 k-mesh, spin-polarised) to 26 s (4 atoms, 1,728 k-points, spin-polarised, light settings) on 4 vCPUs, summing to 81 s.", "LDA relaxation, 3 runs (1 atom): from 5 s (21×21×21 k-mesh, spin-polarised, 5 steps) to 12 s (27×27×27 k-mesh, 4 steps) on 4 vCPUs, summing to 27 s.", "LDA single point with band energies (1 atom, 27×27×27 k-mesh, bands at 572 k-points, spin-polarised): 4 s on 4 vCPUs (AMD EPYC).", "Together these used 7.5 vCPU-minutes."]}}